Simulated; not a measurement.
{"formula": "CaZrBi", "space_group": "I4/mmm", "property": "orbital make-up of the electronic states", "method": {"name": "r²SCAN+rVV10, with Löwdin's projections of the states", "program": "our DFT code", "known_error": "In our tests on 61 crystals, our DFT code and VASP agreed within 0.05 eV on a centre and 1 point on a share nine times in ten, but another choice of orbitals often changes a share by 10 to 60% of itself, and typically moves a centre by 0.1 eV, or by 0.3 for an early metal's d and 0.7 for a metal's p."}, "notes": ["Our DFT code projects the states on free atoms' orbitals, made orthogonal by Löwdin's method, and our own script averages over energy, so counts and shares are approximate.", "A shell's centre is the mean energy of the middle 80% of its filled states, over all its element's atoms, and its marks are the means around their 10% and 90% points. Its count includes its share of the bonds, so a formally empty shell has one too.", "Energies are from the Fermi level, and states are counted down to −17 eV. A shell may have gaps between its marks, so its centre is a mean and needn't be a level. Weight in a distant band can pull a mark far out, and the centre too.", "Densities of states are of both spins, and are converged to about 5%, except beside narrow peaks and in dips. Those at the Fermi level are averaged over about 0.1 eV, so beside a steep edge they take in its tail.", "The rest of the states lies in shells that aren't named, such as most elements' outer s, or in no orbital, as between the atoms. Most metals' empty p shells aren't projected on, so their neighbours' counts and shares take in part of that weight.", "The empty d shell of Ca is projected on for the shares, and not for the counts.", "The d shell of Ca is wide enough to take in part of the neighbours' states, so its weight at the Fermi level can be too high.", "These states are calculated without spin–orbit coupling, which would split Bi 6p."], "caution": "The crystal's structure or ground state is in some doubt; see the notes after the results.", "values": {"filled_shells": {"Zr 4d": {"electrons_per_atom": 3.2, "centre_eV": -1.35, "lower_mark_eV": -4.0, "upper_mark_eV": -0.2}, "Bi 6s": {"electrons_per_atom": 1.7, "centre_eV": -11.4, "lower_mark_eV": -11.7, "upper_mark_eV": -10.2}, "Bi 6p": {"electrons_per_atom": 4.4, "centre_eV": -2.97, "lower_mark_eV": -4.3, "upper_mark_eV": -1.7}}, "states_at_the_fermi_level_per_eV_per_atom": 0.76, "mean_states_per_eV_per_atom_in_ranges_from_the_fermi_level": {"−1.5 to 0 eV": 0.65, "−0.3 to 0 eV": 0.87, "0 to 0.3 eV": 0.61, "0 to 1.5 eV": 0.68}, "shares_at_the_fermi_level_percent": {"Zr 4d": 59, "Ca 3d": 16, "Bi 6p": 4, "the rest": 20}, "states_at_the_fermi_level_per_eV_per_atom_of_its_element": {"Ca 3d": 0.37, "Zr 4d": 1.34, "Bi 6s": 0.009, "Bi 6p": 0.096}}, "structure": {"cell": {"a": 4.425, "c": 16.976}, "sites": [["Ca", "4e", 0, 0, 0.172], ["Zr", "4c", 0, 0.5, 0], ["Bi", "4e", 0, 0, 0.3685]], "relaxed_in": "r²SCAN+rVV10", "starting_structure": "a calculated one from the Open Quantum Materials Database"}, "ground_state": {"method": "r²SCAN+rVV10", "program": "our DFT code", "energy_above_hull_meV_per_atom": 61, "magnetic_order": "none"}, "notes_on_the_results": {"notes": ["Within 1.5 eV of the Fermi level the density of states, per eV and atom and averaged over about 0.1 eV, is highest (0.97) at +0.80 eV. Within 1.5 eV of the Fermi level it is lowest (0.37) at −1.25 eV.", "The remaining notes are on the crystal's structure and ground state.", "Another structure of this formula, one from OQMD in space group P4/nmm, lies 52 meV per atom below the crystal."]}, "run_times": {"this_property": ["Our DFT code, r²SCAN+rVV10 single point with density of states, 2 runs (6 atoms, 8×8×8 k-mesh, 15×15×15 k-mesh for the density of states): 16 to 22 s each on 16 vCPUs (AMD EPYC).", "Of these, the runs added for the analysis of the shells (methods run: r²SCAN+rVV10) used 5.9 vCPU-minutes.", "Of these, the runs added for the analysis of the Fermi level (methods run: r²SCAN+rVV10) used 4.3 vCPU-minutes.", "A calculation may also rest on runs that weren't added for it."]}}